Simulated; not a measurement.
{"formula": "Zn3Se2S", "space_group": "Cc", "property": "surface energy and band edges", "of": {"face": "(0 1 0)", "termination": "Zn2SeS, with Zn2Se2 at 1.99 Å beneath it as cut"}, "method": {"name": "r²SCAN on a slab, with HSE06 for the band edges that are marked so", "program": "dft", "known_error": "In our tests on ten faces, ionisation energies were on average 0.4 eV off in HSE06 and 0.8 in r²SCAN, and up to 1.1 and 1.7 too low (MgO), and seven faces' affinities 0.3 and 0.4 eV off on average, and up to 0.9 and 1.2; the surface energy is untested."}, "notes": ["The cut breaks 4.6 Zn–S (2.34 Å) and 4.6 Zn–Se (2.44 Å) bonds per nm², for the two new faces together.", "The slab is bare and stoichiometric. A learned potential (PET-OMat) chose its cut and starting positions, from which r²SCAN relaxed it, with its middle held. A reconstruction may have been missed.", "The remaining notes are on the crystal's structure and ground state.", "The gap in r²SCAN is typically 20 to 30% too narrow, by our tests."], "structure": {"cell": {"a": 6.825, "b": 11.823, "c": 6.822, "beta": 109.44}, "sites": [["Zn", "4a", 0, 0.0775, 0], ["Zn", "4a", 0.0034, 0.2432, 0.513], ["Zn", "4a", 0.0186, 0.4165, 0.0135], ["Se", "4a", 0.3817, 0.084, 0.1335], ["Se", "4a", 0.3826, 0.2521, 0.6334], ["S", "4a", 0.3823, 0.4187, 0.1342]], "relaxed_in": "r²SCAN", "starting_structure": "a calculated one from the Alexandria database", "slab": {"atoms": 36, "thickness_A": 17.7, "surface_cell": {"a": 6.82, "b": 6.83, "gamma": 109.4}}}, "values": {"surface_energy_J_per_m2": 0.48, "ionisation_energy_eV": 5.96, "electron_affinity_eV": 3.86, "ionisation_energy_hse06_eV": 6.33, "electron_affinity_hse06_eV": 3.65, "gap_at_face_eV": 2.1, "tensile_surface_stress_averaged_over_directions_N_per_m": 0.1, "outer_atoms_move_out_from_slab_middle_A": {"Se": 0.18, "Zn": -0.47, "S": 0.08}}, "ground_state": {"method": "r²SCAN", "program": "dft", "energy_above_hull_meV_per_atom": 5, "magnetic_order": "none"}, "notes_on_the_results": {"notes": ["Another cut of this face gives 0.45 J/m², as the mean of its two sides."]}, "run_times": {"this_property": ["The learned potential PET-OMat, first guess at the structure, which DFT may not use (12 atoms): 8 s on 4 vCPUs (AMD EPYC).", "The learned potential PET-OMat, screening and relaxations of candidate slabs, 3 runs (at most 128 atoms): from 30 s (1 face) to 3.7 min (15 faces) on 16 vCPUs (Intel Xeon), summing to 5.1 min.", "r²SCAN single point, 8 runs (cell with vacuum): from 17 s (36 atoms, 9 k-points) to 70 s (108 atoms, 4 k-points) on 16 vCPUs (AMD EPYC), summing to 6.2 min.", "r²SCAN single point, 3 runs (cell with vacuum): from 19 s (24 atoms, 4 k-points) to 53 s (36 atoms, 9 k-points) on 4 vCPUs (AMD EPYC), summing to 92 s.", "r²SCAN single point, 7 runs: from 13 s (12 atoms, 52 k-points) to 2.4 min (72 atoms, 4 k-points, cell with vacuum) on 4 vCPUs, summing to 6.2 min.", "r²SCAN relaxation in a fixed cell, 2 runs (24 atoms, 9 k-points, cell with vacuum, 3 steps): 37 to 40 s each on 4 vCPUs.", "r²SCAN relaxation in a fixed cell, 2 runs (72 atoms, 4 k-points, cell with vacuum): 47 s (4 steps) and 48 s (3 steps) on 16 vCPUs (AMD EPYC).", "r²SCAN relaxation in a fixed cell, 4 runs (cell with vacuum): from 24 s (36 atoms, 9 k-points, 4 steps) to 1.8 min (108 atoms, 4 k-points, 4 steps) on 16 vCPUs (AMD EPYC), summing to 4.4 min.", "r²SCAN single point with band energies, 4 runs (cell with vacuum): from 38 s (36 atoms, 9 k-points, bands at 20 k-points) to 4.3 min (108 atoms, 4 k-points, bands at 14 k-points) on 16 vCPUs (AMD EPYC), summing to 9.8 min.", "r²SCAN single point with band energies, 2 runs (12 atoms, bands at 1 k-point): 11 s (3×3×3 k-mesh) and 12 s (36 k-points) on 4 vCPUs (Intel Xeon).", "HSE06 single point with band energies (12 atoms, 36 k-points, bands at 1 k-point): 17 s on 16 vCPUs (AMD EPYC).", "HSE06 single point, 4 runs (4 k-points, cell with vacuum): from 21 s (24 atoms) to 4.8 min (72 atoms) on 16 vCPUs (AMD EPYC), summing to 10 min.", "Together these used 11 vCPU-hours.", "These runs were for 4 cuts of its faces together."]}}